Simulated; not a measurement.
{"formula": "AgSnSbTe3", "space_group": "P2_1/m", "property": "Bader charges", "method": {"name": "r²SCAN+rVV10, with Bader's analysis of the density", "program": "our DFT code", "known_error": "In our tests on over 100 crystals, our DFT code's and VASP's mean charges of an element differed by 0.01 e in the median, and by about 0.3 e at most, in perchlorates, where our DFT code's match a calculation with all the electrons."}, "notes": ["Sites are numbered by element in the order of the structure's list, and are given only where an element's atoms differ by 0.05 e or more.", "A Bader charge is not an oxidation state: in a salt it's usually smaller, and in an alloy it also counts how the atoms share the space.", "Our own script averages the atoms' charges, and gives any maximum of the density on a bond between two like atoms of a non-metal or metalloid to those atoms.", "The values leave out spin–orbit coupling.", "The remaining notes are on the crystal's structure and ground state.", "r²SCAN+rVV10 puts Cu's and Ag's filled d levels too high, so such a compound's gap is typically 0.6 to 1.1 eV too narrow, and can close."], "structure": {"cell": {"a": 8.74, "b": 4.293, "c": 9.81, "beta": 101.67}, "sites": [["Ag", "2e", 0.0689, 0.25, 0.0848], ["Sn", "2e", 0.2038, 0.25, 0.7818], ["Sb", "2e", 0.6805, 0.25, 0.6323], ["Te", "2e", 0.0871, 0.25, 0.3733], ["Te", "2e", 0.5782, 0.25, 0.3327], ["Te", "2e", 0.7304, 0.25, 0.9831]], "relaxed_in": "r²SCAN+rVV10", "starting_structure": "a calculated one from the Alexandria database"}, "values": {"mean_charges_e": {"Ag": 0.1, "Sn": 0.71, "Sb": 0.61, "Te": -0.47}, "charges_of_unlike_sites_e": {"Te1": -0.43, "Te2": -0.49, "Te3": -0.49}, "mean_basin_volumes_Å3": {"Ag": 20.1, "Sn": 26.2, "Sb": 25.4, "Te": 36.2}}, "ground_state": {"method": "r²SCAN+rVV10", "program": "our DFT code", "energy_above_hull_meV_per_atom": 52, "magnetic_order": "none"}, "run_times": {"this_property": ["Our DFT code, r²SCAN+rVV10 single point with Bader charges (12 atoms, 120 k-points): 15 s on 16 vCPUs (AMD EPYC)."]}}